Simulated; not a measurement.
{"material": "NbS on GaAs(110)", "family": "metallic compounds on III–V and II–VI semiconductors", "design": {"semiconductor": "GaAs", "face": "(110)", "contact": "NbS"}, "name": "NbS on GaAs(110)", "semiconductor": "GaAs", "semiconductor_face": "(110)", "contact": "NbS", "contact_structure": "relaxed from COD 1539266", "contact_space_group": "P6_3/mmc", "spin": "none, so any magnetic order is left out", "terminating_element": null, "segregated_element": null, "method": "Periodic cells of alternating semiconductor and contact, each with two interfaces and its own orientation of the contact, which takes the strain. The learned potential PET-MAD chose each cell's endings and arrangement. Our DFT code then relaxed all but the semiconductor's middle in r²SCAN (PAW, 480 eV). A barrier joins r²SCAN's Fermi level to the bulk's HSE06 band edges through the electrostatic potential in that middle, with spin–orbit coupling in the valence edge. It and the interface energy are means of the cell's two interfaces. The interface energy is against the bulk semiconductor and the strained contact, whose strain energy is the learned potential's, at the chemical potentials given, which are in the middle of any range that is left free, and against the pure element for any added atoms. That with no reservoir has each cell at the potentials that favour it least, of those that the two crystals allow. A relaxation has settled once its forces are under 0.12 eV/Å and the next step promises under 0.03 eV, or once they are under 0.35 eV/Å and two steps have gained under 0.03 eV.", "check_against_measurements": {"summary": "This method failed its comparison with measurements on such contacts. Against 47 published barriers of cleanly laid contacts on III–V crystals, nearly all pure metals and two on an antimony-covered face, it was 0.30 eV off (root mean square), and 0.19 eV too low on average. The difference between two contacts on one crystal was 0.22 eV off, which is worse than the 0.17 eV of predicting none, though the difference between two semiconductors under one metal did beat that. These compounds, the ordered alloys and interface energies are unchecked. So these values are this method's, and aren't known to be a real contact's.", "properties": {}}, "notes": ["arsenic's chemical potential is against its layers as r²SCAN relaxed them, which lie much further apart than in grey arsenic", "every interface is clean and at 0 K; the search lets the outer 3 to 4 Å of each crystal mix, which for a reactive metal can take up most or all of the contact, as that may be only 11 Å thick", "the search is short and can miss the lowest arrangement, and the barriers have no image lowering or band bending", "the k-mesh is shifted to leave out the zone's centre, so states at a band's very edge aren't sampled; a negative barrier means that the Fermi level lies in the band, and its size is rough", "VASP supplied the band edges' small steps from the k-mesh to the true extrema, and the spin–orbit shift"], "caution": "Some of these results are doubtful; see the notes after them.", "electron_barrier_eV": 1.15, "hole_barrier_eV": 0.08, "hse06_band_gap_eV": 1.23, "interface_energy_J_per_m2": 0.27, "interface_energy_with_no_reservoir_J_per_m2": 1.19, "values_are": "means over the cells", "cells_without_a_result": 0, "barrier_standard_error_eV": 0.08, "barrier_standard_error_is": "from the 0.14 eV by which such a contact's cells usually scatter", "chemical_potentials_against_the_elements_eV": {"Ga": -0.45, "As": -0.45, "Nb": -1.07, "S": -1.07}, "cells": [{"contact_face": "(0001)", "contact_strains_percent": [1.3, -0.7], "area_angstrom2": 113.7, "formula": "As75Ga75Nb60S72", "electron_barrier_eV": 1.19, "hole_barrier_eV": 0.04, "interface_energy_J_per_m2": 0.19, "k_mesh": [4, 2, 1], "largest_force_eV_per_angstrom": 0.096, "relaxation_settled": true, "thickest_mixed_layer_angstrom": 0.0, "contact_atoms": 132, "contact_atoms_over_3.6_angstrom_from_the_semiconductors": 122, "structure_from_the_learned_potential": {"lattice_angstrom": [[-8.019, 5.671, 0.0], [-4.01, -11.341, 0.0], [2.754, -4.733, 51.46]], "species": ["Nb", "Nb", "Nb", "Nb", "Nb", "Nb", "Nb", "Nb", "Nb", "Nb", "Nb", "Nb", "S", "S", "S", "S", "S", "S", "S", "S", "S", "S", "S", "S", "As", "As", "As", "As", "As", "Ga", "Ga", "Ga", "Ga", "Ga", "Ga", "Ga", "Ga", "Ga", "Ga", "As", "As", "As", "As", "As", "As", "As", "As", "As", "As", "Ga", "Ga", "Ga", "Ga", "Ga", "Ga", "Ga", "Ga", "Ga", "Ga", "As", "As", "As", "As", "As", "Ga", "As", "Ga", "As", "Ga", "As", "Ga", "As", "Ga", "As", "Ga", "As", "Ga", "As", "Ga", "As", "Ga", "As", "Ga", "As", "Ga", "As", "Ga", "As", "Ga", "As", "Ga", "As", "Ga", "As", "Ga", "As", "Ga", "As", "Ga", "As", "Ga", "As", "Ga", "As", "Ga", "As", "Ga", "As", "Ga", "As", "Ga", "As", "Ga", "As", "Ga", "As", "Ga", "As", "Ga", "As", "Ga", "As", "Ga", "As", "Ga", "As", "Ga", "As", "Ga", "As", "Ga", "As", "Ga", "As", "As", "As", "As", "As", "As", "Ga", "Ga", "Ga", "Ga", "Ga", "Ga", "Ga", "Ga", "Ga", "Ga", "As", "As", "As", "As", "As", "As", "As", "As", "As", "As", "Ga", "Ga", "Ga", "Ga", "Ga", "Ga", "Ga", "Ga", "Ga", "Ga", "As", "As", "As", "As", "As", "S", "S", "S", "S", "S", "S", "S", "S", "S", "S", "S", "S", "Nb", "Nb", "Nb", "Nb", "Nb", "Nb", "Nb", "Nb", "Nb", "Nb", "Nb", "Nb", "S", "S", "S", "S", "S", "S", "S", "S", "S", "S", "S", "S", "Nb", "Nb", "Nb", "Nb", "Nb", "Nb", "Nb", "Nb", "Nb", "Nb", "Nb", "Nb", "S", "S", "S", "S", "S", "S", "S", "S", "S", "S", "S", "S", "Nb", "Nb", "Nb", "Nb", "Nb", "Nb", "Nb", "Nb", "Nb", "Nb", "Nb", "Nb", "S", "S", "S", "S", "S", "S", "S", "S", "S", "S", "S", "S", "Nb", "Nb", "Nb", "Nb", "Nb", "Nb", "Nb", "Nb", "Nb", "Nb", "Nb", "Nb", "S", "S", "S", "S", "S", "S", "S", "S", "S", "S", "S", "S"], "cartesian_positions_angstrom": [[-9.461, -3.292, -19.018], [-8.784, 3.328, -19.02], [-9.408, -0.408, -19.107], [-10.08, -7.019, -19.098], [-4.094, -7.077, -19.018], [-0.732, 0.546, -19.105], [-6.114, 1.43, -19.01], [-6.744, -2.289, -19.096], [-3.434, -0.461, -19.014], [-6.784, -5.184, -19.008], [-4.086, -4.173, -19.104], [-7.418, -8.901, -19.099], [-2.036, -4.133, -17.76], [-10.726, -5.077, -17.725], [-5.372, -8.857, -17.738], [-4.708, -2.245, -17.707], [-7.384, -0.355, -17.697], [-8.05, -6.97, -17.693], [-7.729, -3.673, -17.359], [-7.061, 2.941, -17.357], [-10.388, -1.781, -17.349], [-4.376, 1.046, -17.357], [-1.701, -0.84, -17.347], [-5.041, -5.573, -17.356], [-10.03, -4.091, -14.302], [-2.01, 1.57, -14.291], [-2.003, -4.069, -14.304], [-6.017, -4.076, -14.276], [-6.007, 1.591, -14.259], [-4.006, -5.281, -13.655], [-8.024, -5.292, -13.646], [-4.012, -10.967, -13.639], [-8.024, 0.392, -13.645], [-4.01, 0.376, -13.62], [-6.009, -8.534, -12.138], [-10.02, -2.869, -12.138], [-6.01, 2.81, -12.11], [-2.001, -2.87, -12.126], [-6.017, -2.86, -12.12], [-4.004, -7.105, -12.04], [-8.014, -7.105, -12.024], [-8.019, 4.232, -12.02], [-8.022, -1.431, -12.032], [-4.006, -1.444, -12.015], [-10.021, -4.238, -10.052], [-2.001, 1.436, -10.051], [-6.013, -4.238, -10.044], [-6.013, 1.429, -10.039], [-2.004, -4.243, -10.045], [-4.01, -5.674, -10.023], [-8.016, -5.67, -10.016], [-8.018, 5.673, -10.016], [-8.019, -0.002, -10.017], [-4.004, 0.001, -10.013], [-6.013, -8.511, -8.035], [-10.024, -2.842, -8.037], [-2.003, -2.841, -8.034], [-6.013, -2.84, -8.033], [-6.013, 2.831, -8.031], [-4.008, -7.092, -8.015], [-8.019, -1.423, -8.013], [-8.018, -7.092, -8.012], [-8.018, 4.249, -8.013], [-4.007, -1.422, -8.011], [-4.01, 0.0, -6.015], [-6.015, -4.253, -6.015], [-8.019, -5.671, -6.015], [-6.015, 1.418, -6.015], [-4.01, -11.341, -6.015], [-2.005, -4.253, -6.015], [-4.01, -5.671, -6.015], [-2.005, 1.418, -6.015], [-8.019, 0.0, -6.015], [-10.024, -4.253, -6.015], [-6.015, -8.506, -4.01], [-4.01, -1.418, -4.01], [-6.015, -2.835, -4.01], [-8.019, -7.088, -4.01], [-10.024, -2.835, -4.01], [-8.019, 4.253, -4.01], [-2.005, -2.835, -4.01], [-4.01, -7.088, -4.01], [-6.015, 2.835, -4.01], [-8.019, -1.418, -4.01], [-4.01, -5.671, -2.005], [-2.005, 1.418, -2.005], [-4.01, 0.0, -2.005], [-6.015, -4.253, -2.005], [-8.019, 0.0, -2.005], [-10.024, -4.253, -2.005], [0.0, 0.0, -2.005], [-2.005, -4.253, -2.005], [-8.019, -5.671, -2.005], [-6.015, 1.418, -2.005], [-2.005, -2.835, 0.0], [-4.01, -7.088, 0.0], [-6.015, -8.506, 0.0], [-4.01, -1.418, 0.0], [-6.015, 2.835, 0.0], [-8.019, -1.418, 0.0], [-10.024, -2.835, 0.0], [-8.019, 4.253, 0.0], [-6.015, -2.835, 0.0], [-8.019, -7.088, 0.0], [0.0, 0.0, 2.005], [-2.005, -4.253, 2.005], [-4.01, -5.671, 2.005], [-6.015, -9.924, 2.005], [-8.019, -5.671, 2.005], [-6.015, 1.418, 2.005], [-8.019, 0.0, 2.005], [-10.024, -4.253, 2.005], [-4.01, 0.0, 2.005], [-6.015, -4.253, 2.005], [-10.024, -2.835, 4.01], [-8.019, 4.253, 4.01], [-2.005, -2.835, 4.01], [-4.01, -7.088, 4.01], [-6.015, -2.835, 4.01], [-8.019, -7.088, 4.01], [-6.015, 2.835, 4.01], [-8.019, -1.418, 4.01], [-6.015, -8.506, 4.01], [-4.01, -1.418, 4.01], [-8.019, 0.0, 6.015], [-10.024, -4.253, 6.015], [0.0, 0.0, 6.015], [-2.005, -4.253, 6.015], [-4.01, 0.0, 6.015], [-6.015, -4.253, 6.015], [-8.019, -5.671, 6.015], [-6.015, 1.418, 6.015], [-4.01, -5.671, 6.015], [-2.005, 1.418, 6.015], [-8.02, -7.094, 8.011], [-8.022, 4.245, 8.011], [-8.021, -1.424, 8.012], [-4.011, -1.424, 8.015], [-4.011, -7.094, 8.014], [-6.017, -8.513, 8.034], [-6.016, 2.829, 8.032], [-10.026, -2.843, 8.033], [-6.016, -2.842, 8.035], [-2.007, -2.844, 8.037], [-8.019, -5.673, 10.014], [-8.025, 5.665, 10.013], [-8.02, -0.003, 10.014], [-4.012, -5.672, 10.016], [-4.012, -0.008, 10.021], [-6.016, 1.428, 10.041], [-2.009, 1.426, 10.047], [-10.029, -4.245, 10.043], [-6.016, -4.239, 10.051], [-2.006, -4.242, 10.053], [-8.023, -7.118, 12.017], [-8.03, 4.23, 12.024], [-8.024, -1.443, 12.021], [-4.018, -7.115, 12.023], [-4.013, -1.439, 12.038], [-6.024, 2.806, 12.112], [-6.021, -8.546, 12.13], [-10.031, -2.867, 12.115], [-2.011, -2.872, 12.138], [-6.018, -2.867, 12.135], [-8.029, -5.302, 13.627], [-4.027, -10.967, 13.641], [-8.026, 0.374, 13.636], [-4.016, 0.383, 13.655], [-4.022, -5.303, 13.643], [-6.025, 1.598, 14.27], [-10.033, -4.096, 14.266], [-6.03, -4.097, 14.29], [-2.01, 1.595, 14.309], [-2.014, -4.102, 14.3], [-5.733, -6.647, 17.319], [-2.391, -1.916, 17.328], [-7.738, 1.862, 17.334], [-5.055, -0.033, 17.325], [-8.394, -4.756, 17.33], [-11.08, -2.856, 17.334], [-7.409, 5.159, 17.662], [-8.079, -1.455, 17.663], [-4.736, 3.267, 17.682], [-2.733, -5.24, 17.694], [-5.4, -3.35, 17.719], [-2.064, 1.372, 17.733], [-9.34, -3.246, 18.983], [-9.391, -6.14, 19.066], [-6.057, -1.41, 19.069], [-6.001, 1.479, 18.988], [-3.359, -3.308, 19.078], [-8.672, 3.37, 18.987], [-4.021, -9.93, 19.073], [-8.713, 0.471, 19.073], [-6.722, -8.023, 19.075], [-6.666, -5.143, 18.994], [-4.004, -7.026, 18.991], [-3.331, -0.419, 18.996], [-7.626, -6.486, 20.917], [-10.292, -4.596, 20.913], [-6.622, 3.439, 20.61], [-6.954, 0.129, 20.915], [-7.292, -3.177, 20.612], [-4.95, -8.376, 20.916], [-1.273, -0.345, 20.613], [-1.605, -3.65, 20.917], [-9.964, -1.289, 20.61], [-3.95, 1.548, 20.613], [-4.284, -1.761, 20.918], [-4.616, -5.068, 20.613], [-9.683, -6.564, 22.48], [-4.335, -10.344, 22.479], [-8.365, 3.805, 22.35], [-9.014, 0.051, 22.479], [-9.034, -2.81, 22.35], [-7.009, -8.454, 22.479], [-3.02, 0.024, 22.349], [-3.667, -3.728, 22.48], [-3.688, -6.592, 22.349], [-5.693, 1.915, 22.35], [-6.342, -1.839, 22.48], [-6.362, -4.701, 22.35], [-4.755, 3.238, 24.256], [-7.428, 5.129, 24.256], [-7.767, 1.815, 23.868], [-8.097, -1.487, 24.257], [-8.436, -4.8, 23.868], [-2.082, 1.348, 24.255], [-2.421, -1.964, 23.868], [-2.75, -5.268, 24.256], [-11.109, -2.91, 23.868], [-5.094, -0.074, 23.868], [-5.423, -3.377, 24.256], [-5.762, -6.69, 23.868], [-9.366, -6.12, 25.792], [-4.02, -9.901, 25.793], [-8.688, 3.349, 25.64], [-8.698, 0.495, 25.792], [-9.356, -3.266, 25.641], [-6.693, -8.011, 25.792], [-3.341, -0.431, 25.641], [-3.352, -3.285, 25.792], [-4.01, -7.046, 25.641], [-6.014, 1.459, 25.641], [-6.025, -1.395, 25.792], [-6.683, -5.157, 25.641], [-7.614, -6.479, 27.563], [-10.287, -4.588, 27.563], [-6.617, 3.442, 27.176], [-6.946, 0.137, 27.562], [-7.285, -3.174, 27.176], [-4.94, -8.368, 27.563], [-1.27, -0.339, 27.176], [-1.599, -3.642, 27.563], [-9.958, -1.284, 27.175], [-3.943, 1.551, 27.176], [-4.272, -1.753, 27.563], [-4.611, -5.064, 27.175], [-9.684, -6.571, 29.082], [-4.337, -10.353, 29.083], [-8.368, 3.799, 28.954], [-9.015, 0.044, 29.082], [-9.038, -2.817, 28.952], [-7.009, -8.463, 29.082], [-3.022, 0.018, 28.953], [-3.668, -3.737, 29.082], [-3.69, -6.597, 28.952], [-5.697, 1.908, 28.951], [-6.342, -1.846, 29.082], [-6.364, -4.707, 28.953], [-4.747, 3.244, 30.819], [-7.42, 5.136, 30.823], [-7.76, 1.824, 30.516], [-8.09, -1.48, 30.82], [-8.426, -4.791, 30.514], [-2.073, 1.354, 30.822], [-2.412, -1.956, 30.52], [-2.741, -5.262, 30.823], [-11.103, -2.901, 30.518], [-5.082, -0.065, 30.516], [-5.412, -3.37, 30.82], [-5.751, -6.682, 30.516]]}, "structure_relaxed_in_r2scan": {"lattice_angstrom": [[-8.019, 5.671, 0.0], [-4.01, -11.341, 0.0], [2.743, -4.738, 51.442]], "species": ["Nb", "Nb", "Nb", "Nb", "Nb", "Nb", "Nb", "Nb", "Nb", "Nb", "Nb", "Nb", "S", "S", "S", "S", "S", "S", "S", "S", "S", "S", "S", "S", "As", "As", "As", "As", "As", "Ga", "Ga", "Ga", "Ga", "Ga", "Ga", "Ga", "Ga", "Ga", "Ga", "As", "As", "As", "As", "As", "As", "As", "As", "As", "As", "Ga", "Ga", "Ga", "Ga", "Ga", "Ga", "Ga", "Ga", "Ga", "Ga", "As", "As", "As", "As", "As", "Ga", "As", "Ga", "As", "Ga", "As", "Ga", "As", "Ga", "As", "Ga", "As", "Ga", "As", "Ga", "As", "Ga", "As", "Ga", "As", "Ga", "As", "Ga", "As", "Ga", "As", "Ga", "As", "Ga", "As", "Ga", "As", "Ga", "As", "Ga", "As", "Ga", "As", "Ga", "As", "Ga", "As", "Ga", "As", "Ga", "As", "Ga", "As", "Ga", "As", "Ga", "As", "Ga", "As", "Ga", "As", "Ga", "As", "Ga", "As", "Ga", "As", "Ga", "As", "Ga", "As", "Ga", "As", "Ga", "As", "As", "As", "As", "As", "As", "Ga", "Ga", "Ga", "Ga", "Ga", "Ga", "Ga", "Ga", "Ga", "Ga", "As", "As", "As", "As", "As", "As", "As", "As", "As", "As", "Ga", "Ga", "Ga", "Ga", "Ga", "Ga", "Ga", "Ga", "Ga", "Ga", "As", "As", "As", "As", "As", "S", "S", "S", "S", "S", "S", "S", "S", "S", "S", "S", "S", "Nb", "Nb", "Nb", "Nb", "Nb", "Nb", "Nb", "Nb", "Nb", "Nb", "Nb", "Nb", "S", "S", "S", "S", "S", "S", "S", "S", "S", "S", "S", "S", "Nb", "Nb", "Nb", "Nb", "Nb", "Nb", "Nb", "Nb", "Nb", "Nb", "Nb", "Nb", "S", "S", "S", "S", "S", "S", "S", "S", "S", "S", "S", "S", "Nb", "Nb", "Nb", "Nb", "Nb", "Nb", "Nb", "Nb", "Nb", "Nb", "Nb", "Nb", "S", "S", "S", "S", "S", "S", "S", "S", "S", "S", "S", "S", "Nb", "Nb", "Nb", "Nb", "Nb", "Nb", "Nb", "Nb", "Nb", "Nb", "Nb", "Nb", "S", "S", "S", "S", "S", "S", "S", "S", "S", "S", "S", "S"], "cartesian_positions_angstrom": [[-9.462, -3.304, -19.027], [-8.785, 3.32, -19.035], [-9.409, -0.405, -19.105], [-10.081, -7.02, -19.102], [-4.097, -7.08, -19.032], [-0.733, 0.545, -19.106], [-6.121, 1.423, -19.014], [-6.75, -2.29, -19.095], [-3.438, -0.47, -19.023], [-6.788, -5.19, -19.011], [-4.081, -4.175, -19.104], [-7.42, -8.901, -19.098], [-2.025, -4.122, -17.756], [-10.716, -5.07, -17.726], [-5.365, -8.849, -17.74], [-4.702, -2.239, -17.711], [-7.376, -0.346, -17.694], [-8.045, -6.963, -17.696], [-7.735, -3.68, -17.352], [-7.064, 2.937, -17.356], [-10.393, -1.793, -17.352], [-4.379, 1.04, -17.355], [-1.705, -0.851, -17.351], [-5.044, -5.581, -17.355], [-10.025, -4.1, -14.274], [-2.008, 1.574, -14.265], [-2.0, -4.088, -14.273], [-6.013, -4.08, -14.248], [-6.009, 1.575, -14.236], [-4.007, -5.282, -13.622], [-8.018, -5.287, -13.615], [-4.011, -10.962, -13.618], [-8.019, 0.384, -13.614], [-4.006, 0.378, -13.599], [-6.012, -8.534, -12.121], [-10.022, -2.87, -12.124], [-6.015, 2.808, -12.101], [-2.002, -2.869, -12.114], [-6.019, -2.863, -12.103], [-4.006, -7.109, -12.024], [-8.017, -7.108, -12.014], [-8.021, 4.232, -12.013], [-8.023, -1.438, -12.014], [-4.007, -1.446, -12.006], [-10.025, -4.244, -10.051], [-2.005, 1.43, -10.049], [-6.015, -4.246, -10.042], [-6.015, 1.425, -10.041], [-2.005, -4.246, -10.046], [-4.009, -5.674, -10.01], [-8.019, -5.671, -10.005], [-8.021, 5.672, -10.006], [-8.021, -0.002, -10.004], [-4.007, 0.001, -10.003], [-6.014, -8.513, -8.031], [-10.024, -2.844, -8.033], [-2.005, -2.842, -8.031], [-6.013, -2.843, -8.029], [-6.015, 2.828, -8.028], [-4.009, -7.095, -8.012], [-8.019, -1.425, -8.01], [-8.02, -7.095, -8.01], [-8.02, 4.247, -8.011], [-4.009, -1.424, -8.01], [-4.01, 0.0, -6.015], [-6.015, -4.253, -6.015], [-8.019, -5.671, -6.015], [-6.015, 1.418, -6.015], [-4.01, -11.341, -6.015], [-2.005, -4.253, -6.015], [-4.01, -5.671, -6.015], [-2.005, 1.418, -6.015], [-8.019, 0.0, -6.015], [-10.024, -4.253, -6.015], [-6.015, -8.506, -4.01], [-4.01, -1.418, -4.01], [-6.015, -2.835, -4.01], [-8.019, -7.088, -4.01], [-10.024, -2.835, -4.01], [-8.019, 4.253, -4.01], [-2.005, -2.835, -4.01], [-4.01, -7.088, -4.01], [-6.015, 2.835, -4.01], [-8.019, -1.418, -4.01], [-4.01, -5.671, -2.005], [-2.005, 1.418, -2.005], [-4.01, 0.0, -2.005], [-6.015, -4.253, -2.005], [-8.019, 0.0, -2.005], [-10.024, -4.253, -2.005], [0.0, 0.0, -2.005], [-2.005, -4.253, -2.005], [-8.019, -5.671, -2.005], [-6.015, 1.418, -2.005], [-2.005, -2.835, 0.0], [-4.01, -7.088, 0.0], [-6.015, -8.506, 0.0], [-4.01, -1.418, 0.0], [-6.015, 2.835, 0.0], [-8.019, -1.418, 0.0], [-10.024, -2.835, 0.0], [-8.019, 4.253, 0.0], [-6.015, -2.835, 0.0], [-8.019, -7.088, 0.0], [0.0, 0.0, 2.005], [-2.005, -4.253, 2.005], [-4.01, -5.671, 2.005], [-6.015, -9.924, 2.005], [-8.019, -5.671, 2.005], [-6.015, 1.418, 2.005], [-8.019, 0.0, 2.005], [-10.024, -4.253, 2.005], [-4.01, 0.0, 2.005], [-6.015, -4.253, 2.005], [-10.024, -2.835, 4.01], [-8.019, 4.253, 4.01], [-2.005, -2.835, 4.01], [-4.01, -7.088, 4.01], [-6.015, -2.835, 4.01], [-8.019, -7.088, 4.01], [-6.015, 2.835, 4.01], [-8.019, -1.418, 4.01], [-6.015, -8.506, 4.01], [-4.01, -1.418, 4.01], [-8.019, 0.0, 6.015], [-10.024, -4.253, 6.015], [0.0, 0.0, 6.015], [-2.005, -4.253, 6.015], [-4.01, 0.0, 6.015], [-6.015, -4.253, 6.015], [-8.019, -5.671, 6.015], [-6.015, 1.418, 6.015], [-4.01, -5.671, 6.015], [-2.005, 1.418, 6.015], [-8.021, -7.095, 8.01], [-8.022, 4.244, 8.009], [-8.022, -1.426, 8.009], [-4.011, -1.426, 8.011], [-4.012, -7.096, 8.011], [-6.017, -8.514, 8.031], [-6.016, 2.827, 8.028], [-10.026, -2.844, 8.029], [-6.016, -2.843, 8.031], [-2.007, -2.846, 8.033], [-8.019, -5.671, 10.004], [-8.025, 5.667, 10.003], [-8.023, -0.003, 10.004], [-4.014, -5.672, 10.006], [-4.012, -0.006, 10.009], [-6.018, 1.422, 10.039], [-2.01, 1.423, 10.045], [-10.029, -4.249, 10.04], [-6.017, -4.243, 10.048], [-2.009, -4.247, 10.05], [-8.02, -7.12, 12.006], [-8.027, 4.228, 12.01], [-8.022, -1.444, 12.012], [-4.016, -7.113, 12.013], [-4.01, -1.444, 12.021], [-6.021, 2.806, 12.098], [-6.017, -8.544, 12.115], [-10.03, -2.866, 12.101], [-2.007, -2.874, 12.123], [-6.016, -2.867, 12.12], [-8.019, -5.3, 13.604], [-4.017, -10.964, 13.613], [-8.019, 0.379, 13.609], [-4.011, 0.384, 13.616], [-4.013, -5.294, 13.618], [-6.016, 1.588, 14.239], [-10.024, -4.104, 14.235], [-6.02, -4.1, 14.264], [-2.006, 1.578, 14.273], [-2.006, -4.107, 14.271], [-5.729, -6.634, 17.336], [-2.386, -1.904, 17.34], [-7.734, 1.873, 17.338], [-5.054, -0.021, 17.337], [-8.389, -4.746, 17.336], [-11.078, -2.847, 17.345], [-7.412, 5.156, 17.686], [-8.08, -1.462, 17.682], [-4.74, 3.26, 17.691], [-2.739, -5.247, 17.711], [-5.408, -3.359, 17.727], [-2.071, 1.364, 17.741], [-9.333, -3.235, 18.996], [-9.376, -6.136, 19.082], [-6.043, -1.411, 19.087], [-5.996, 1.493, 19.002], [-3.36, -3.302, 19.09], [-8.669, 3.384, 19.002], [-4.027, -9.918, 19.088], [-8.708, 0.48, 19.084], [-6.712, -8.025, 19.089], [-6.668, -5.128, 19.016], [-4.004, -7.015, 19.016], [-3.336, -0.41, 19.022], [-7.627, -6.49, 20.921], [-10.297, -4.601, 20.913], [-6.627, 3.432, 20.619], [-6.958, 0.126, 20.916], [-7.3, -3.181, 20.624], [-4.953, -8.378, 20.922], [-1.277, -0.353, 20.625], [-1.609, -3.655, 20.917], [-9.966, -1.298, 20.62], [-3.959, 1.544, 20.625], [-4.286, -1.764, 20.925], [-4.621, -5.074, 20.627], [-9.68, -6.563, 22.443], [-4.336, -10.34, 22.443], [-8.372, 3.794, 22.359], [-9.013, 0.053, 22.443], [-9.044, -2.821, 22.361], [-7.01, -8.451, 22.448], [-3.025, 0.014, 22.358], [-3.669, -3.725, 22.446], [-3.694, -6.603, 22.359], [-5.702, 1.906, 22.36], [-6.341, -1.835, 22.446], [-6.368, -4.71, 22.359], [-4.756, 3.246, 24.236], [-7.427, 5.137, 24.233], [-7.763, 1.825, 23.892], [-8.097, -1.479, 24.235], [-8.43, -4.79, 23.892], [-2.081, 1.356, 24.234], [-2.413, -1.953, 23.891], [-2.749, -5.26, 24.234], [-11.103, -2.9, 23.891], [-5.087, -0.063, 23.892], [-5.423, -3.37, 24.236], [-5.755, -6.678, 23.891], [-9.386, -6.136, 25.757], [-4.038, -9.917, 25.756], [-8.673, 3.368, 25.669], [-8.717, 0.48, 25.757], [-9.343, -3.248, 25.67], [-6.71, -8.026, 25.756], [-3.326, -0.413, 25.669], [-3.369, -3.3, 25.756], [-3.994, -7.028, 25.669], [-6.002, 1.478, 25.67], [-6.043, -1.41, 25.757], [-6.669, -5.138, 25.67], [-7.624, -6.485, 27.537], [-10.297, -4.594, 27.537], [-6.62, 3.438, 27.191], [-6.957, 0.131, 27.537], [-7.288, -3.178, 27.191], [-4.949, -8.373, 27.536], [-1.273, -0.344, 27.193], [-1.607, -3.648, 27.536], [-9.962, -1.289, 27.192], [-3.946, 1.547, 27.191], [-4.282, -1.758, 27.536], [-4.614, -5.069, 27.191], [-9.688, -6.563, 29.069], [-4.337, -10.344, 29.068], [-8.376, 3.792, 28.983], [-9.019, 0.052, 29.069], [-9.044, -2.824, 28.981], [-7.01, -8.456, 29.067], [-3.031, 0.012, 28.982], [-3.667, -3.73, 29.066], [-3.699, -6.602, 28.983], [-5.704, 1.902, 28.98], [-6.344, -1.839, 29.069], [-6.371, -4.713, 28.98], [-4.747, 3.248, 30.8], [-7.425, 5.145, 30.806], [-7.763, 1.83, 30.508], [-8.093, -1.473, 30.802], [-8.429, -4.787, 30.504], [-2.072, 1.359, 30.805], [-2.413, -1.95, 30.511], [-2.746, -5.254, 30.808], [-11.104, -2.894, 30.513], [-5.086, -0.059, 30.504], [-5.41, -3.368, 30.802], [-5.754, -6.676, 30.507]]}}, {"contact_face": "(0001)", "contact_strains_percent": [1.3, -0.7], "area_angstrom2": 113.7, "formula": "As75Ga75Nb60S72", "electron_barrier_eV": 1.13, "hole_barrier_eV": 0.09, "interface_energy_J_per_m2": 0.27, "k_mesh": [6, 2, 1], "largest_force_eV_per_angstrom": 0.096, "relaxation_settled": true, "thickest_mixed_layer_angstrom": 0.0, "contact_atoms": 132, "contact_atoms_over_3.6_angstrom_from_the_semiconductors": 120, "structure_from_the_learned_potential": {"lattice_angstrom": [[0.0, 5.671, 0.0], [-20.049, 0.0, 0.0], [-4.025, 1.721, 51.012]], "species": ["Nb", "Nb", "Nb", "Nb", "Nb", "Nb", "Nb", "Nb", "Nb", "Nb", "Nb", "Nb", "S", "S", "S", "S", "S", "S", "S", "S", "S", "S", "S", "S", "As", "As", "As", "As", "As", "Ga", "Ga", "Ga", "Ga", "Ga", "Ga", "Ga", "Ga", "Ga", "Ga", "As", "As", "As", "As", "As", "As", "As", "As", "As", "As", "Ga", "Ga", "Ga", "Ga", "Ga", "Ga", "Ga", "Ga", "Ga", "Ga", "As", "As", "As", "As", "As", "Ga", "As", "Ga", "As", "Ga", "As", "Ga", "As", "Ga", "As", "Ga", "As", "Ga", "As", "Ga", "As", "Ga", "As", "Ga", "As", "Ga", "As", "Ga", "As", "Ga", "As", "Ga", "As", "Ga", "As", "Ga", "As", "Ga", "As", "Ga", "As", "Ga", "As", "Ga", "As", "Ga", "As", "Ga", "As", "Ga", "As", "Ga", "As", "Ga", "As", "Ga", "As", "Ga", "As", "Ga", "As", "Ga", "As", "Ga", "As", "Ga", "As", "Ga", "As", "Ga", "As", "Ga", "As", "Ga", "As", "As", "As", "As", "As", "As", "Ga", "Ga", "Ga", "Ga", "Ga", "Ga", "Ga", "Ga", "Ga", "Ga", "As", "As", "As", "As", "As", "As", "As", "As", "As", "As", "Ga", "Ga", "Ga", "Ga", "Ga", "Ga", "Ga", "Ga", "Ga", "Ga", "As", "As", "As", "As", "As", "S", "S", "S", "S", "S", "S", "S", "S", "S", "S", "S", "S", "Nb", "Nb", "Nb", "Nb", "Nb", "Nb", "Nb", "Nb", "Nb", "Nb", "Nb", "Nb", "S", "S", "S", "S", "S", "S", "S", "S", "S", "S", "S", "S", "Nb", "Nb", "Nb", "Nb", "Nb", "Nb", "Nb", "Nb", "Nb", "Nb", "Nb", "Nb", "S", "S", "S", "S", "S", "S", "S", "S", "S", "S", "S", "S", "Nb", "Nb", "Nb", "Nb", "Nb", "Nb", "Nb", "Nb", "Nb", "Nb", "Nb", "Nb", "S", "S", "S", "S", "S", "S", "S", "S", "S", "S", "S", "S", "Nb", "Nb", "Nb", "Nb", "Nb", "Nb", "Nb", "Nb", "Nb", "Nb", "Nb", "Nb", "S", "S", "S", "S", "S", "S", "S", "S", "S", "S", "S", "S"], "cartesian_positions_angstrom": [[-4.328, 1.127, -18.86], [-7.68, 1.127, -18.86], [-14.362, 1.133, -18.857], [-17.694, 1.134, -18.858], [-11.026, 1.13, -18.859], [-0.982, 1.131, -18.859], [-16.027, 4.376, -18.802], [-12.693, 4.387, -18.796], [-19.36, 4.387, -18.796], [-9.351, 4.407, -18.78], [-2.653, 4.408, -18.781], [-6.002, 4.417, -18.77], [-6.006, 2.28, -17.495], [-9.349, 2.276, -17.481], [-2.663, 2.277, -17.481], [-12.691, 2.267, -17.455], [-19.369, 2.267, -17.454], [-16.03, 2.262, -17.44], [-14.366, 5.076, -17.157], [-17.692, 5.076, -17.158], [-0.972, 5.084, -17.142], [-11.036, 5.083, -17.142], [-4.321, 5.092, -17.122], [-7.685, 5.091, -17.121], [-14.038, 1.585, -14.276], [-18.037, 1.588, -14.278], [-10.034, 1.594, -14.269], [-1.99, 1.595, -14.271], [-6.011, 1.604, -14.269], [-8.017, 0.357, -13.712], [-4.008, 0.357, -13.713], [-12.03, 0.368, -13.653], [0.003, 0.366, -13.656], [-16.04, 0.377, -13.628], [-14.026, 2.804, -12.117], [-18.041, 2.805, -12.118], [-10.012, 2.808, -12.114], [-2.005, 2.808, -12.115], [-6.009, 2.812, -12.113], [-4.006, 4.242, -12.047], [-8.012, 4.242, -12.047], [-12.022, 4.232, -12.025], [0.002, 4.232, -12.026], [-16.034, 4.23, -12.018], [-14.031, 1.429, -10.043], [-18.04, 1.43, -10.043], [-10.022, 1.431, -10.043], [-2.002, 1.431, -10.044], [-6.012, 1.431, -10.046], [-4.006, 5.672, -10.033], [-8.018, 5.672, -10.032], [-12.026, 5.671, -10.017], [-20.045, 5.671, -10.019], [-16.036, 5.669, -10.011], [-10.02, 2.831, -8.031], [-14.031, 2.83, -8.032], [-18.043, 2.83, -8.032], [-2.005, 2.831, -8.031], [-6.013, 2.831, -8.032], [-4.009, 4.254, -8.021], [-8.016, 4.254, -8.02], [-12.026, 4.25, -8.012], [-16.036, 4.248, -8.007], [-20.047, 4.251, -8.013], [-12.029, 0.0, -6.015], [-14.034, 1.418, -6.015], [-8.019, 0.0, -6.015], [-10.024, 1.418, -6.015], [-4.01, 0.0, -6.015], [-6.015, 1.418, -6.015], [0.0, 0.0, -6.015], [-2.005, 1.418, -6.015], [-16.039, 0.0, -6.015], [-18.044, 1.418, -6.015], [-10.024, 2.835, -4.01], [-12.029, 4.253, -4.01], [-6.015, 2.835, -4.01], [-8.019, 4.253, -4.01], [-2.005, 2.835, -4.01], [-4.01, 4.253, -4.01], [-18.044, 2.835, -4.01], [0.0, 4.253, -4.01], [-14.034, 2.835, -4.01], [-16.039, 4.253, -4.01], [-8.019, 0.0, -2.005], [-10.024, 1.418, -2.005], [-4.01, 0.0, -2.005], [-6.015, 1.418, -2.005], [0.0, 0.0, -2.005], [-2.005, 1.418, -2.005], [-16.039, 0.0, -2.005], [-18.044, 1.418, -2.005], [-12.029, 0.0, -2.005], [-14.034, 1.418, -2.005], [-6.015, 2.835, 0.0], [-8.019, 4.253, 0.0], [-2.005, 2.835, 0.0], [-4.01, 4.253, 0.0], [-18.044, 2.835, 0.0], [0.0, 4.253, 0.0], [-14.034, 2.835, 0.0], [-16.039, 4.253, 0.0], [-10.024, 2.835, 0.0], [-12.029, 4.253, 0.0], [-4.01, 0.0, 2.005], [-6.015, 1.418, 2.005], [0.0, 0.0, 2.005], [-2.005, 1.418, 2.005], [-16.039, 0.0, 2.005], [-18.044, 1.418, 2.005], [-12.029, 0.0, 2.005], [-14.034, 1.418, 2.005], [-8.019, 0.0, 2.005], [-10.024, 1.418, 2.005], [-2.005, 2.835, 4.01], [-4.01, 4.253, 4.01], [-18.044, 2.835, 4.01], [0.0, 4.253, 4.01], [-14.034, 2.835, 4.01], [-16.039, 4.253, 4.01], [-10.024, 2.835, 4.01], [-12.029, 4.253, 4.01], [-6.015, 2.835, 4.01], [-8.019, 4.253, 4.01], [0.0, 0.0, 6.015], [-2.005, 1.418, 6.015], [-16.039, 0.0, 6.015], [-18.044, 1.418, 6.015], [-12.029, 0.0, 6.015], [-14.034, 1.418, 6.015], [-8.019, 0.0, 6.015], [-10.024, 1.418, 6.015], [-4.01, 0.0, 6.015], [-6.015, 1.418, 6.015], [-20.05, 4.246, 8.011], [-4.013, 4.248, 8.013], [-16.04, 4.249, 8.014], [-12.029, 4.251, 8.019], [-8.023, 4.251, 8.018], [-6.019, 2.83, 8.031], [-14.034, 2.83, 8.031], [-2.008, 2.827, 8.033], [-10.026, 2.828, 8.032], [-18.045, 2.827, 8.033], [-0.003, 5.664, 10.014], [-4.013, 5.666, 10.019], [-16.042, 5.666, 10.02], [-8.021, 5.666, 10.03], [-12.034, 5.666, 10.03], [-10.028, 1.422, 10.042], [-2.008, 1.423, 10.045], [-6.019, 1.426, 10.042], [-14.037, 1.427, 10.042], [-18.047, 1.424, 10.045], [-0.007, 4.216, 12.017], [-16.046, 4.219, 12.024], [-4.016, 4.218, 12.022], [-8.029, 4.229, 12.041], [-12.033, 4.23, 12.042], [-10.031, 2.8, 12.108], [-6.026, 2.798, 12.114], [-14.036, 2.799, 12.113], [-2.014, 2.791, 12.123], [-18.049, 2.791, 12.124], [-0.01, 0.358, 13.63], [-16.053, 0.35, 13.657], [-4.018, 0.348, 13.655], [-8.03, 0.339, 13.71], [-12.042, 0.341, 13.711], [-10.035, 1.594, 14.262], [-6.012, 1.581, 14.266], [-14.06, 1.584, 14.265], [-2.01, 1.568, 14.282], [-18.061, 1.571, 14.283], [-11.712, 4.977, 17.062], [-8.354, 4.977, 17.06], [-5.003, 4.966, 17.076], [-18.393, 4.958, 17.093], [-15.061, 4.966, 17.077], [-1.672, 4.958, 17.092], [-0.007, 2.115, 17.427], [-3.347, 2.118, 17.44], [-16.716, 2.118, 17.442], [-13.374, 2.125, 17.466], [-6.69, 2.126, 17.465], [-10.032, 2.128, 17.477], [-10.031, -0.034, 18.717], [-6.684, -0.033, 18.722], [-13.379, -0.034, 18.724], [-3.343, -0.033, 18.737], [-16.719, -0.033, 18.738], [-20.056, -0.032, 18.741], [-18.39, 3.263, 18.83], [-5.008, 3.278, 18.829], [-1.672, 3.263, 18.83], [-15.054, 3.278, 18.83], [-8.356, 3.292, 18.827], [-11.706, 3.292, 18.828], [-18.389, 1.143, 20.386], [-16.72, 3.991, 20.65], [-1.68, 1.143, 20.386], [-0.009, 3.989, 20.649], [-5.022, 1.148, 20.379], [-3.346, 3.992, 20.649], [-8.364, 1.153, 20.372], [-6.689, 4.0, 20.648], [-11.706, 1.152, 20.372], [-10.033, 4.005, 20.648], [-15.047, 1.148, 20.379], [-13.377, 4.0, 20.649], [-0.008, 0.462, 22.105], [-18.388, 2.812, 22.21], [-3.352, 0.466, 22.102], [-1.678, 2.812, 22.21], [-6.693, 0.473, 22.1], [-5.019, 2.814, 22.209], [-10.032, 0.477, 22.099], [-8.36, 2.816, 22.209], [-13.371, 0.473, 22.1], [-11.704, 2.816, 22.209], [-16.713, 0.466, 22.103], [-15.046, 2.814, 22.21], [-18.386, 4.945, 23.669], [-16.716, 2.106, 23.948], [-1.682, 4.945, 23.669], [-0.01, 2.104, 23.949], [-5.025, 4.948, 23.668], [-3.352, 2.106, 23.948], [-8.365, 4.95, 23.666], [-6.693, 2.109, 23.948], [-11.703, 4.95, 23.667], [-10.034, 2.111, 23.948], [-15.043, 4.948, 23.668], [-13.374, 2.109, 23.948], [-0.01, 0.014, 25.42], [-18.386, 3.248, 25.505], [-3.352, 0.016, 25.421], [-1.68, 3.248, 25.504], [-6.695, 0.019, 25.421], [-5.021, 3.251, 25.505], [-10.033, 0.02, 25.422], [-8.363, 3.252, 25.506], [-13.373, 0.019, 25.422], [-11.703, 3.253, 25.506], [-16.714, 0.016, 25.421], [-15.045, 3.25, 25.505], [-18.386, 1.131, 27.101], [-16.717, 3.981, 27.145], [-1.68, 1.131, 27.101], [-0.009, 3.98, 27.144], [-5.022, 1.133, 27.105], [-3.35, 3.981, 27.145], [-8.363, 1.135, 27.108], [-6.691, 3.983, 27.145], [-11.703, 1.135, 27.108], [-10.033, 3.984, 27.146], [-15.044, 1.133, 27.105], [-13.375, 3.983, 27.145], [-0.007, 0.054, 28.83], [-18.389, 3.226, 28.785], [-3.348, 0.053, 28.832], [-1.678, 3.226, 28.785], [-6.692, 0.051, 28.835], [-5.02, 3.233, 28.786], [-10.03, 0.049, 28.836], [-8.361, 3.239, 28.788], [-13.37, 0.05, 28.835], [-11.705, 3.238, 28.788], [-16.712, 0.053, 28.832], [-15.046, 3.233, 28.786], [-18.386, 4.97, 30.53], [-16.718, 2.12, 30.365], [-1.679, 4.97, 30.53], [-0.008, 2.118, 30.366], [-5.021, 4.976, 30.538], [-3.347, 2.12, 30.365], [-8.362, 4.98, 30.548], [-6.689, 2.121, 30.364], [-11.702, 4.98, 30.548], [-10.033, 2.12, 30.364], [-15.043, 4.975, 30.538], [-13.376, 2.12, 30.364]]}, "structure_relaxed_in_r2scan": {"lattice_angstrom": [[0.0, 5.671, 0.0], [-20.049, 0.0, 0.0], [-4.028, 1.761, 50.99]], "species": ["Nb", "Nb", "Nb", "Nb", "Nb", "Nb", "Nb", "Nb", "Nb", "Nb", "Nb", "Nb", "S", "S", "S", "S", "S", "S", "S", "S", "S", "S", "S", "S", "As", "As", "As", "As", "As", "Ga", "Ga", "Ga", "Ga", "Ga", "Ga", "Ga", "Ga", "Ga", "Ga", "As", "As", "As", "As", "As", "As", "As", "As", "As", "As", "Ga", "Ga", "Ga", "Ga", "Ga", "Ga", "Ga", "Ga", "Ga", "Ga", "As", "As", "As", "As", "As", "Ga", "As", "Ga", "As", "Ga", "As", "Ga", "As", "Ga", "As", "Ga", "As", "Ga", "As", "Ga", "As", "Ga", "As", "Ga", "As", "Ga", "As", "Ga", "As", "Ga", "As", "Ga", "As", "Ga", "As", "Ga", "As", "Ga", "As", "Ga", "As", "Ga", "As", "Ga", "As", "Ga", "As", "Ga", "As", "Ga", "As", "Ga", "As", "Ga", "As", "Ga", "As", "Ga", "As", "Ga", "As", "Ga", "As", "Ga", "As", "Ga", "As", "Ga", "As", "Ga", "As", "Ga", "As", "Ga", "As", "As", "As", "As", "As", "As", "Ga", "Ga", "Ga", "Ga", "Ga", "Ga", "Ga", "Ga", "Ga", "Ga", "As", "As", "As", "As", "As", "As", "As", "As", "As", "As", "Ga", "Ga", "Ga", "Ga", "Ga", "Ga", "Ga", "Ga", "Ga", "Ga", "As", "As", "As", "As", "As", "S", "S", "S", "S", "S", "S", "S", "S", "S", "S", "S", "S", "Nb", "Nb", "Nb", "Nb", "Nb", "Nb", "Nb", "Nb", "Nb", "Nb", "Nb", "Nb", "S", "S", "S", "S", "S", "S", "S", "S", "S", "S", "S", "S", "Nb", "Nb", "Nb", "Nb", "Nb", "Nb", "Nb", "Nb", "Nb", "Nb", "Nb", "Nb", "S", "S", "S", "S", "S", "S", "S", "S", "S", "S", "S", "S", "Nb", "Nb", "Nb", "Nb", "Nb", "Nb", "Nb", "Nb", "Nb", "Nb", "Nb", "Nb", "S", "S", "S", "S", "S", "S", "S", "S", "S", "S", "S", "S", "Nb", "Nb", "Nb", "Nb", "Nb", "Nb", "Nb", "Nb", "Nb", "Nb", "Nb", "Nb", "S", "S", "S", "S", "S", "S", "S", "S", "S", "S", "S", "S"], "cartesian_positions_angstrom": [[-4.331, 1.081, -18.912], [-7.679, 1.082, -18.912], [-14.363, 1.099, -18.902], [-17.695, 1.098, -18.902], [-11.027, 1.088, -18.909], [-0.983, 1.088, -18.909], [-16.028, 4.326, -18.827], [-12.702, 4.342, -18.825], [-19.354, 4.343, -18.825], [-9.358, 4.37, -18.814], [-2.649, 4.37, -18.814], [-6.004, 4.381, -18.807], [-6.004, 2.229, -17.528], [-9.352, 2.226, -17.514], [-2.656, 2.227, -17.514], [-12.691, 2.22, -17.477], [-19.366, 2.221, -17.478], [-16.028, 2.216, -17.456], [-14.368, 5.026, -17.187], [-17.687, 5.026, -17.186], [-0.968, 5.028, -17.176], [-11.04, 5.027, -17.177], [-4.321, 5.03, -17.162], [-7.688, 5.03, -17.162], [-14.038, 1.599, -14.24], [-18.034, 1.599, -14.24], [-10.032, 1.599, -14.235], [-1.992, 1.598, -14.234], [-6.012, 1.597, -14.23], [-8.023, 0.391, -13.626], [-4.002, 0.391, -13.626], [-12.035, 0.399, -13.6], [0.012, 0.398, -13.601], [-16.035, 0.402, -13.585], [-14.03, 2.815, -12.095], [-18.042, 2.815, -12.094], [-10.02, 2.819, -12.094], [-2.004, 2.818, -12.094], [-6.012, 2.822, -12.093], [-4.007, 4.244, -12.016], [-8.017, 4.244, -12.016], [-12.026, 4.24, -12.01], [0.003, 4.239, -12.01], [-16.036, 4.237, -12.005], [-14.032, 1.431, -10.035], [-18.042, 1.431, -10.035], [-10.023, 1.433, -10.035], [-2.002, 1.433, -10.035], [-6.013, 1.435, -10.036], [-4.008, 5.68, -10.004], [-8.018, 5.68, -10.004], [-12.028, 5.677, -10.0], [-20.046, 5.677, -10.0], [-16.037, 5.675, -9.997], [-10.023, 2.833, -8.024], [-14.032, 2.832, -8.024], [-18.043, 2.832, -8.024], [-2.005, 2.833, -8.024], [-6.014, 2.834, -8.023], [-4.009, 4.252, -8.011], [-8.018, 4.252, -8.011], [-12.028, 4.25, -8.008], [-16.038, 4.249, -8.006], [-20.048, 4.25, -8.008], [-12.029, 0.0, -6.015], [-14.034, 1.418, -6.015], [-8.019, 0.0, -6.015], [-10.024, 1.418, -6.015], [-4.01, 0.0, -6.015], [-6.015, 1.418, -6.015], [0.0, 0.0, -6.015], [-2.005, 1.418, -6.015], [-16.039, 0.0, -6.015], [-18.044, 1.418, -6.015], [-10.024, 2.835, -4.01], [-12.029, 4.253, -4.01], [-6.015, 2.835, -4.01], [-8.019, 4.253, -4.01], [-2.005, 2.835, -4.01], [-4.01, 4.253, -4.01], [-18.044, 2.835, -4.01], [0.0, 4.253, -4.01], [-14.034, 2.835, -4.01], [-16.039, 4.253, -4.01], [-8.019, 0.0, -2.005], [-10.024, 1.418, -2.005], [-4.01, 0.0, -2.005], [-6.015, 1.418, -2.005], [0.0, 0.0, -2.005], [-2.005, 1.418, -2.005], [-16.039, 0.0, -2.005], [-18.044, 1.418, -2.005], [-12.029, 0.0, -2.005], [-14.034, 1.418, -2.005], [-6.015, 2.835, 0.0], [-8.019, 4.253, 0.0], [-2.005, 2.835, 0.0], [-4.01, 4.253, 0.0], [-18.044, 2.835, 0.0], [0.0, 4.253, 0.0], [-14.034, 2.835, 0.0], [-16.039, 4.253, 0.0], [-10.024, 2.835, 0.0], [-12.029, 4.253, 0.0], [-4.01, 0.0, 2.005], [-6.015, 1.418, 2.005], [0.0, 0.0, 2.005], [-2.005, 1.418, 2.005], [-16.039, 0.0, 2.005], [-18.044, 1.418, 2.005], [-12.029, 0.0, 2.005], [-14.034, 1.418, 2.005], [-8.019, 0.0, 2.005], [-10.024, 1.418, 2.005], [-2.005, 2.835, 4.01], [-4.01, 4.253, 4.01], [-18.044, 2.835, 4.01], [0.0, 4.253, 4.01], [-14.034, 2.835, 4.01], [-16.039, 4.253, 4.01], [-10.024, 2.835, 4.01], [-12.029, 4.253, 4.01], [-6.015, 2.835, 4.01], [-8.019, 4.253, 4.01], [0.0, 0.0, 6.015], [-2.005, 1.418, 6.015], [-16.039, 0.0, 6.015], [-18.044, 1.418, 6.015], [-12.029, 0.0, 6.015], [-14.034, 1.418, 6.015], [-8.019, 0.0, 6.015], [-10.024, 1.418, 6.015], [-4.01, 0.0, 6.015], [-6.015, 1.418, 6.015], [-20.05, 4.247, 8.011], [-4.012, 4.248, 8.014], [-16.04, 4.248, 8.014], [-12.03, 4.251, 8.017], [-8.022, 4.251, 8.017], [-6.018, 2.83, 8.029], [-14.035, 2.83, 8.029], [-2.007, 2.828, 8.029], [-10.026, 2.83, 8.028], [-18.045, 2.828, 8.029], [-0.003, 5.67, 10.005], [-4.013, 5.672, 10.008], [-16.042, 5.672, 10.008], [-8.023, 5.676, 10.014], [-12.032, 5.676, 10.014], [-10.028, 1.431, 10.048], [-2.008, 1.427, 10.047], [-6.018, 1.43, 10.048], [-14.037, 1.43, 10.048], [-18.047, 1.427, 10.047], [-0.004, 4.227, 12.013], [-16.042, 4.232, 12.019], [-4.014, 4.232, 12.019], [-8.024, 4.241, 12.03], [-12.033, 4.241, 12.03], [-10.028, 2.819, 12.107], [-6.022, 2.814, 12.109], [-14.035, 2.814, 12.109], [-2.011, 2.807, 12.112], [-18.046, 2.807, 12.111], [-0.005, 0.376, 13.609], [-16.054, 0.373, 13.629], [-4.003, 0.373, 13.629], [-8.017, 0.365, 13.666], [-12.04, 0.365, 13.667], [-10.028, 1.582, 14.24], [-6.006, 1.582, 14.247], [-14.052, 1.582, 14.247], [-2.001, 1.581, 14.256], [-18.057, 1.581, 14.256], [-11.715, 4.988, 17.03], [-8.35, 4.988, 17.03], [-5.0, 4.972, 17.047], [-18.395, 4.961, 17.058], [-15.065, 4.972, 17.047], [-1.67, 4.961, 17.059], [-0.008, 2.101, 17.443], [-3.342, 2.104, 17.456], [-16.722, 2.104, 17.456], [-13.383, 2.113, 17.475], [-6.681, 2.113, 17.475], [-10.032, 2.118, 17.481], [-10.033, -0.072, 18.691], [-6.682, -0.072, 18.7], [-13.382, -0.073, 18.7], [-3.341, -0.07, 18.712], [-16.725, -0.07, 18.712], [-20.056, -0.067, 18.714], [-18.392, 3.272, 18.842], [-5.009, 3.282, 18.838], [-1.672, 3.272, 18.842], [-15.055, 3.282, 18.838], [-8.356, 3.292, 18.828], [-11.707, 3.292, 18.827], [-18.388, 1.126, 20.343], [-16.719, 3.979, 20.648], [-1.676, 1.125, 20.344], [-0.008, 3.977, 20.648], [-5.017, 1.128, 20.336], [-3.345, 3.979, 20.648], [-8.361, 1.132, 20.326], [-6.688, 3.986, 20.645], [-11.704, 1.133, 20.325], [-10.032, 3.989, 20.642], [-15.047, 1.128, 20.336], [-13.376, 3.986, 20.645], [-0.007, 0.461, 22.079], [-18.386, 2.797, 22.18], [-3.351, 0.466, 22.075], [-1.678, 2.797, 22.18], [-6.693, 0.475, 22.069], [-5.018, 2.797, 22.178], [-10.033, 0.479, 22.065], [-8.361, 2.796, 22.176], [-13.37, 0.475, 22.069], [-11.704, 2.796, 22.176], [-16.715, 0.466, 22.075], [-15.046, 2.796, 22.178], [-18.385, 4.955, 23.674], [-16.714, 2.102, 23.919], [-1.68, 4.955, 23.673], [-0.008, 2.102, 23.919], [-5.022, 4.958, 23.672], [-3.351, 2.102, 23.919], [-8.363, 4.96, 23.668], [-6.692, 2.105, 23.921], [-11.702, 4.96, 23.67], [-10.032, 2.104, 23.92], [-15.043, 4.958, 23.67], [-13.372, 2.105, 23.92], [-0.01, 0.041, 25.442], [-18.383, 3.235, 25.469], [-3.347, 0.041, 25.442], [-1.681, 3.235, 25.468], [-6.692, 0.043, 25.442], [-5.018, 3.24, 25.47], [-10.031, 0.043, 25.442], [-8.364, 3.243, 25.47], [-13.376, 0.043, 25.441], [-11.7, 3.243, 25.471], [-16.714, 0.041, 25.442], [-15.047, 3.24, 25.469], [-18.386, 1.131, 27.094], [-16.72, 3.949, 27.136], [-1.678, 1.133, 27.093], [-0.008, 3.949, 27.132], [-5.02, 1.132, 27.098], [-3.344, 3.949, 27.136], [-8.361, 1.135, 27.101], [-6.686, 3.95, 27.134], [-11.703, 1.133, 27.102], [-10.032, 3.95, 27.138], [-15.044, 1.134, 27.097], [-13.378, 3.95, 27.134], [-0.011, 0.085, 28.787], [-18.393, 3.185, 28.806], [-3.344, 0.082, 28.79], [-1.671, 3.185, 28.806], [-6.694, 0.073, 28.796], [-5.015, 3.199, 28.807], [-10.028, 0.07, 28.799], [-8.356, 3.21, 28.808], [-13.377, 0.074, 28.796], [-11.71, 3.21, 28.808], [-16.713, 0.082, 28.79], [-15.049, 3.198, 28.808], [-18.389, 4.978, 30.486], [-16.722, 2.115, 30.338], [-1.674, 4.976, 30.489], [-0.008, 2.11, 30.344], [-5.014, 4.987, 30.496], [-3.342, 2.115, 30.338], [-8.359, 4.991, 30.509], [-6.685, 2.118, 30.332], [-11.705, 4.993, 30.506], [-10.032, 2.12, 30.328], [-15.05, 4.985, 30.498], [-13.38, 2.118, 30.332]]}}, {"contact_face": "(0001)", "contact_strains_percent": [-0.7, -2.7], "area_angstrom2": 91.0, "formula": "As60Ga60Nb50S60", "electron_barrier_eV": 1.12, "hole_barrier_eV": 0.11, "interface_energy_J_per_m2": 0.36, "k_mesh": [6, 2, 1], "largest_force_eV_per_angstrom": 0.075, "relaxation_settled": true, "thickest_mixed_layer_angstrom": 0.0, "contact_atoms": 110, "contact_atoms_over_3.6_angstrom_from_the_semiconductors": 102, "structure_from_the_learned_potential": {"lattice_angstrom": [[0.0, 5.671, 0.0], [-16.039, 0.0, 0.0], [-6.079, -0.881, 51.425]], "species": ["Nb", "Nb", "Nb", "Nb", "Nb", "Nb", "Nb", "Nb", "Nb", "Nb", "S", "S", "S", "S", "S", "S", "S", "S", "S", "S", "As", "As", "As", "As", "Ga", "Ga", "Ga", "Ga", "Ga", "Ga", "Ga", "Ga", "As", "As", "As", "As", "As", "As", "As", "As", "Ga", "Ga", "Ga", "Ga", "Ga", "Ga", "Ga", "Ga", "As", "As", "As", "As", "Ga", "As", "Ga", "As", "Ga", "As", "Ga", "As", "Ga", "As", "Ga", "As", "Ga", "As", "Ga", "As", "Ga", "As", "Ga", "As", "Ga", "As", "Ga", "As", "Ga", "As", "Ga", "As", "Ga", "As", "Ga", "As", "Ga", "As", "Ga", "As", "Ga", "As", "Ga", "As", "Ga", "As", "Ga", "As", "Ga", "As", "Ga", "As", "Ga", "As", "Ga", "As", "Ga", "As", "Ga", "As", "As", "As", "As", "As", "Ga", "Ga", "Ga", "Ga", "Ga", "Ga", "Ga", "Ga", "As", "As", "As", "As", "As", "As", "As", "As", "Ga", "Ga", "Ga", "Ga", "Ga", "Ga", "Ga", "Ga", "As", "As", "As", "As", "S", "S", "S", "S", "S", "S", "S", "S", "S", "S", "Nb", "Nb", "Nb", "Nb", "Nb", "Nb", "Nb", "Nb", "Nb", "Nb", "S", "S", "S", "S", "S", "S", "S", "S", "S", "S", "Nb", "Nb", "Nb", "Nb", "Nb", "Nb", "Nb", "Nb", "Nb", "Nb", "S", "S", "S", "S", "S", "S", "S", "S", "S", "S", "Nb", "Nb", "Nb", "Nb", "Nb", "Nb", "Nb", "Nb", "Nb", "Nb", "S", "S", "S", "S", "S", "S", "S", "S", "S", "S", "Nb", "Nb", "Nb", "Nb", "Nb", "Nb", "Nb", "Nb", "Nb", "Nb", "S", "S", "S", "S", "S", "S", "S", "S", "S", "S"], "cartesian_positions_angstrom": [[-0.003, 4.365, -18.829], [-3.203, 4.377, -18.826], [-8.023, 1.141, -18.894], [-12.841, 4.378, -18.825], [-11.242, 1.147, -18.887], [-14.446, 1.157, -18.881], [-4.803, 1.148, -18.887], [-1.6, 1.158, -18.881], [-6.412, 4.399, -18.815], [-9.631, 4.4, -18.815], [-9.628, 2.303, -17.475], [-6.422, 2.303, -17.474], [-12.837, 2.297, -17.44], [-3.212, 2.296, -17.438], [-0.006, 2.291, -17.416], [-1.602, 5.114, -17.156], [-14.447, 5.114, -17.155], [-4.799, 5.119, -17.14], [-11.247, 5.12, -17.139], [-8.022, 5.124, -17.129], [-1.995, 1.588, -14.282], [-14.042, 1.581, -14.278], [-6.002, 1.598, -14.265], [-10.032, 1.599, -14.266], [-8.019, 0.358, -13.719], [-12.029, 0.364, -13.671], [-4.006, 0.364, -13.671], [-0.002, 0.368, -13.635], [-2.005, 2.801, -12.121], [-14.024, 2.799, -12.12], [-6.016, 2.808, -12.112], [-10.014, 2.808, -12.112], [-8.015, 4.243, -12.051], [-12.023, 4.233, -12.034], [-4.008, 4.233, -12.034], [0.006, 4.224, -12.022], [-14.032, 1.426, -10.043], [-2.001, 1.429, -10.044], [-6.013, 1.43, -10.042], [-10.02, 1.43, -10.042], [-8.017, 5.669, -10.035], [-12.026, 5.67, -10.026], [-4.007, 5.671, -10.026], [0.002, 5.667, -10.017], [-14.03, 2.827, -8.033], [-6.015, 2.832, -8.031], [-2.005, 2.828, -8.033], [-10.02, 2.831, -8.032], [-8.017, 4.255, -8.02], [-12.026, 4.251, -8.018], [-16.036, 4.247, -8.012], [-4.008, 4.252, -8.018], [-12.029, 0.0, -6.015], [-14.034, 1.418, -6.015], [-8.019, 0.0, -6.015], [-10.024, 1.418, -6.015], [-4.01, 0.0, -6.015], [-6.015, 1.418, -6.015], [0.0, 0.0, -6.015], [-2.005, 1.418, -6.015], [-10.024, 2.835, -4.01], [-12.029, 4.253, -4.01], [-6.015, 2.835, -4.01], [-8.019, 4.253, -4.01], [-2.005, 2.835, -4.01], [-4.01, 4.253, -4.01], [-14.034, 2.835, -4.01], [0.0, 4.253, -4.01], [-8.019, 0.0, -2.005], [-10.024, 1.418, -2.005], [-4.01, 0.0, -2.005], [-6.015, 1.418, -2.005], [0.0, 0.0, -2.005], [-2.005, 1.418, -2.005], [-12.029, 0.0, -2.005], [-14.034, 1.418, -2.005], [-6.015, 2.835, 0.0], [-8.019, 4.253, 0.0], [-2.005, 2.835, 0.0], [-4.01, 4.253, 0.0], [-14.034, 2.835, 0.0], [0.0, 4.253, 0.0], [-10.024, 2.835, 0.0], [-12.029, 4.253, 0.0], [-4.01, 0.0, 2.005], [-6.015, 1.418, 2.005], [0.0, 0.0, 2.005], [-2.005, 1.418, 2.005], [-12.029, 0.0, 2.005], [-14.034, 1.418, 2.005], [-8.019, 0.0, 2.005], [-10.024, 1.418, 2.005], [-2.005, 2.835, 4.01], [-4.01, 4.253, 4.01], [-14.034, 2.835, 4.01], [0.0, 4.253, 4.01], [-10.024, 2.835, 4.01], [-12.029, 4.253, 4.01], [-6.015, 2.835, 4.01], [-8.019, 4.253, 4.01], [0.0, 0.0, 6.015], [-2.005, 1.418, 6.015], [-12.029, 0.0, 6.015], [-14.034, 1.418, 6.015], [-8.019, 0.0, 6.015], [-10.024, 1.418, 6.015], [-4.01, 0.0, 6.015], [-6.015, 1.418, 6.015], [-8.023, 4.248, 8.012], [-4.012, 4.249, 8.013], [-12.032, 4.252, 8.019], [-16.041, 4.253, 8.02], [-14.037, 2.832, 8.031], [-2.006, 2.83, 8.032], [-10.029, 2.83, 8.032], [-6.017, 2.829, 8.033], [-8.024, 5.671, 10.014], [-4.016, 5.671, 10.016], [-12.033, 5.673, 10.027], [-0.005, 5.673, 10.029], [-14.039, 1.432, 10.042], [-2.01, 1.429, 10.042], [-10.029, 1.43, 10.044], [-6.02, 1.43, 10.046], [-8.031, 4.226, 12.018], [-4.018, 4.229, 12.021], [-12.04, 4.24, 12.039], [-0.009, 4.243, 12.042], [-14.045, 2.814, 12.108], [-2.008, 2.808, 12.111], [-10.041, 2.806, 12.116], [-6.024, 2.802, 12.122], [-8.035, 0.366, 13.634], [-4.026, 0.367, 13.641], [-12.046, 0.36, 13.694], [-0.012, 0.362, 13.701], [-14.046, 1.61, 14.261], [-2.033, 1.595, 14.265], [-10.026, 1.589, 14.272], [-6.032, 1.578, 14.28], [-15.717, 5.204, 17.132], [-12.49, 5.202, 17.132], [-2.893, 5.192, 17.147], [-9.278, 5.19, 17.149], [-6.086, 5.185, 17.162], [-7.689, 2.348, 17.413], [-4.481, 2.349, 17.418], [-10.898, 2.357, 17.445], [-1.274, 2.357, 17.455], [-14.106, 2.361, 17.472], [-14.102, 0.263, 18.811], [-10.886, 0.27, 18.816], [-1.283, 0.267, 18.817], [-7.685, 0.278, 18.826], [-4.484, 0.277, 18.826], [-6.087, 3.471, 18.88], [-9.279, 3.485, 18.881], [-2.894, 3.49, 18.883], [-12.492, 3.51, 18.886], [-15.716, 3.513, 18.888], [-1.282, 4.267, 20.748], [-15.713, 1.429, 20.52], [-4.488, 4.262, 20.748], [-2.883, 1.427, 20.528], [-7.687, 4.262, 20.747], [-6.089, 1.424, 20.534], [-10.891, 4.267, 20.746], [-9.294, 1.426, 20.529], [-14.105, 4.271, 20.749], [-12.501, 1.429, 20.52], [-2.883, 3.089, 22.362], [-1.273, 0.686, 22.265], [-6.087, 3.088, 22.363], [-4.482, 0.678, 22.27], [-9.291, 3.089, 22.362], [-7.692, 0.677, 22.27], [-12.498, 3.089, 22.36], [-10.899, 0.684, 22.266], [-15.712, 3.089, 22.36], [-14.106, 0.69, 22.263], [-1.274, 2.329, 24.16], [-15.71, 5.161, 23.87], [-4.482, 2.327, 24.162], [-2.878, 5.159, 23.873], [-7.691, 2.327, 24.162], [-6.088, 5.157, 23.874], [-10.899, 2.329, 24.16], [-9.298, 5.158, 23.873], [-14.106, 2.331, 24.158], [-12.505, 5.161, 23.871], [-2.876, 3.522, 25.769], [-1.274, 0.246, 25.654], [-6.085, 3.521, 25.77], [-4.482, 0.244, 25.654], [-9.294, 3.522, 25.77], [-7.692, 0.243, 25.654], [-12.501, 3.524, 25.77], [-10.9, 0.246, 25.654], [-15.708, 3.524, 25.77], [-14.107, 0.247, 25.654], [-1.273, 4.278, 27.548], [-15.71, 1.439, 27.264], [-4.48, 4.276, 27.546], [-2.879, 1.437, 27.261], [-7.689, 4.276, 27.546], [-6.086, 1.436, 27.26], [-10.897, 4.278, 27.548], [-9.294, 1.437, 27.261], [-14.104, 4.28, 27.55], [-12.502, 1.439, 27.264], [-2.876, 3.087, 29.155], [-1.276, 0.684, 29.06], [-6.084, 3.088, 29.153], [-4.482, 0.678, 29.058], [-9.293, 3.087, 29.155], [-7.685, 0.678, 29.058], [-12.501, 3.085, 29.158], [-10.892, 0.683, 29.06], [-15.707, 3.085, 29.158], [-14.103, 0.687, 29.062], [-1.274, 2.342, 30.9], [-15.711, 5.172, 30.672], [-4.482, 2.338, 30.893], [-2.882, 5.172, 30.674], [-7.689, 2.337, 30.892], [-6.084, 5.17, 30.674], [-10.897, 2.342, 30.9], [-9.287, 5.171, 30.674], [-14.105, 2.346, 30.905], [-12.497, 5.172, 30.672]]}, "structure_relaxed_in_r2scan": {"lattice_angstrom": [[0.0, 5.671, 0.0], [-16.039, 0.0, 0.0], [-6.082, -0.866, 51.392]], "species": ["Nb", "Nb", "Nb", "Nb", "Nb", "Nb", "Nb", "Nb", "Nb", "Nb", "S", "S", "S", "S", "S", "S", "S", "S", "S", "S", "As", "As", "As", "As", "Ga", "Ga", "Ga", "Ga", "Ga", "Ga", "Ga", "Ga", "As", "As", "As", "As", "As", "As", "As", "As", "Ga", "Ga", "Ga", "Ga", "Ga", "Ga", "Ga", "Ga", "As", "As", "As", "As", "Ga", "As", "Ga", "As", "Ga", "As", "Ga", "As", "Ga", "As", "Ga", "As", "Ga", "As", "Ga", "As", "Ga", "As", "Ga", "As", "Ga", "As", "Ga", "As", "Ga", "As", "Ga", "As", "Ga", "As", "Ga", "As", "Ga", "As", "Ga", "As", "Ga", "As", "Ga", "As", "Ga", "As", "Ga", "As", "Ga", "As", "Ga", "As", "Ga", "As", "Ga", "As", "Ga", "As", "Ga", "As", "As", "As", "As", "As", "Ga", "Ga", "Ga", "Ga", "Ga", "Ga", "Ga", "Ga", "As", "As", "As", "As", "As", "As", "As", "As", "Ga", "Ga", "Ga", "Ga", "Ga", "Ga", "Ga", "Ga", "As", "As", "As", "As", "S", "S", "S", "S", "S", "S", "S", "S", "S", "S", "Nb", "Nb", "Nb", "Nb", "Nb", "Nb", "Nb", "Nb", "Nb", "Nb", "S", "S", "S", "S", "S", "S", "S", "S", "S", "S", "Nb", "Nb", "Nb", "Nb", "Nb", "Nb", "Nb", "Nb", "Nb", "Nb", "S", "S", "S", "S", "S", "S", "S", "S", "S", "S", "Nb", "Nb", "Nb", "Nb", "Nb", "Nb", "Nb", "Nb", "Nb", "Nb", "S", "S", "S", "S", "S", "S", "S", "S", "S", "S", "Nb", "Nb", "Nb", "Nb", "Nb", "Nb", "Nb", "Nb", "Nb", "Nb", "S", "S", "S", "S", "S", "S", "S", "S", "S", "S"], "cartesian_positions_angstrom": [[-0.004, 4.346, -18.863], [-3.199, 4.361, -18.86], [-8.024, 1.116, -18.921], [-12.847, 4.362, -18.86], [-11.239, 1.12, -18.919], [-14.444, 1.131, -18.911], [-4.808, 1.121, -18.919], [-1.603, 1.131, -18.911], [-6.412, 4.386, -18.851], [-9.634, 4.386, -18.851], [-9.63, 2.294, -17.498], [-6.417, 2.294, -17.497], [-12.836, 2.288, -17.462], [-3.211, 2.287, -17.462], [-0.004, 2.282, -17.438], [-1.598, 5.097, -17.17], [-14.45, 5.097, -17.17], [-4.797, 5.1, -17.16], [-11.25, 5.1, -17.16], [-8.023, 5.103, -17.152], [-1.995, 1.598, -14.241], [-14.041, 1.596, -14.24], [-6.005, 1.593, -14.23], [-10.031, 1.594, -14.231], [-8.018, 0.383, -13.639], [-12.038, 0.389, -13.615], [-3.998, 0.389, -13.615], [0.001, 0.392, -13.595], [-2.004, 2.815, -12.097], [-14.03, 2.815, -12.097], [-6.014, 2.822, -12.095], [-10.02, 2.822, -12.095], [-8.017, 4.249, -12.018], [-12.028, 4.241, -12.012], [-4.006, 4.242, -12.012], [0.002, 4.235, -12.007], [-14.033, 1.433, -10.038], [-2.003, 1.433, -10.038], [-6.013, 1.436, -10.038], [-10.022, 1.436, -10.038], [-8.018, 5.682, -10.006], [-12.027, 5.679, -10.004], [-4.008, 5.679, -10.003], [0.002, 5.676, -10.0], [-14.032, 2.833, -8.024], [-6.014, 2.835, -8.023], [-2.005, 2.833, -8.024], [-10.022, 2.835, -8.023], [-8.018, 4.253, -8.013], [-12.028, 4.252, -8.011], [-16.038, 4.249, -8.009], [-4.009, 4.252, -8.011], [-12.029, 0.0, -6.015], [-14.034, 1.418, -6.015], [-8.019, 0.0, -6.015], [-10.024, 1.418, -6.015], [-4.01, 0.0, -6.015], [-6.015, 1.418, -6.015], [0.0, 0.0, -6.015], [-2.005, 1.418, -6.015], [-10.024, 2.835, -4.01], [-12.029, 4.253, -4.01], [-6.015, 2.835, -4.01], [-8.019, 4.253, -4.01], [-2.005, 2.835, -4.01], [-4.01, 4.253, -4.01], [-14.034, 2.835, -4.01], [0.0, 4.253, -4.01], [-8.019, 0.0, -2.005], [-10.024, 1.418, -2.005], [-4.01, 0.0, -2.005], [-6.015, 1.418, -2.005], [0.0, 0.0, -2.005], [-2.005, 1.418, -2.005], [-12.029, 0.0, -2.005], [-14.034, 1.418, -2.005], [-6.015, 2.835, 0.0], [-8.019, 4.253, 0.0], [-2.005, 2.835, 0.0], [-4.01, 4.253, 0.0], [-14.034, 2.835, 0.0], [0.0, 4.253, 0.0], [-10.024, 2.835, 0.0], [-12.029, 4.253, 0.0], [-4.01, 0.0, 2.005], [-6.015, 1.418, 2.005], [0.0, 0.0, 2.005], [-2.005, 1.418, 2.005], [-12.029, 0.0, 2.005], [-14.034, 1.418, 2.005], [-8.019, 0.0, 2.005], [-10.024, 1.418, 2.005], [-2.005, 2.835, 4.01], [-4.01, 4.253, 4.01], [-14.034, 2.835, 4.01], [0.0, 4.253, 4.01], [-10.024, 2.835, 4.01], [-12.029, 4.253, 4.01], [-6.015, 2.835, 4.01], [-8.019, 4.253, 4.01], [0.0, 0.0, 6.015], [-2.005, 1.418, 6.015], [-12.029, 0.0, 6.015], [-14.034, 1.418, 6.015], [-8.019, 0.0, 6.015], [-10.024, 1.418, 6.015], [-4.01, 0.0, 6.015], [-6.015, 1.418, 6.015], [-8.022, 4.248, 8.01], [-4.012, 4.248, 8.01], [-12.032, 4.251, 8.013], [-16.041, 4.251, 8.013], [-14.037, 2.832, 8.024], [-2.006, 2.831, 8.026], [-10.028, 2.831, 8.026], [-6.017, 2.83, 8.027], [-8.024, 5.672, 10.003], [-4.014, 5.673, 10.004], [-12.034, 5.677, 10.007], [-0.004, 5.677, 10.008], [-14.039, 1.434, 10.041], [-2.009, 1.431, 10.042], [-10.029, 1.431, 10.042], [-6.019, 1.428, 10.042], [-8.026, 4.229, 12.01], [-4.016, 4.231, 12.011], [-12.035, 4.241, 12.019], [-0.007, 4.243, 12.02], [-14.041, 2.82, 12.098], [-2.007, 2.814, 12.101], [-10.035, 2.812, 12.102], [-6.021, 2.808, 12.106], [-8.024, 0.378, 13.606], [-4.024, 0.379, 13.61], [-12.032, 0.378, 13.635], [-0.013, 0.379, 13.64], [-14.04, 1.588, 14.231], [-2.025, 1.586, 14.24], [-10.021, 1.585, 14.242], [-6.025, 1.583, 14.25], [-15.72, 5.203, 17.166], [-12.488, 5.201, 17.167], [-2.896, 5.186, 17.176], [-9.278, 5.184, 17.178], [-6.087, 5.176, 17.182], [-7.69, 2.337, 17.453], [-4.482, 2.338, 17.456], [-10.897, 2.342, 17.486], [-1.275, 2.343, 17.493], [-14.105, 2.347, 17.513], [-14.103, 0.252, 18.856], [-10.88, 0.264, 18.862], [-1.29, 0.26, 18.86], [-7.681, 0.276, 18.866], [-4.493, 0.275, 18.866], [-6.087, 3.479, 18.928], [-9.286, 3.49, 18.931], [-2.887, 3.494, 18.932], [-12.495, 3.515, 18.936], [-15.715, 3.517, 18.936], [-1.279, 4.253, 20.785], [-15.712, 1.423, 20.521], [-4.486, 4.25, 20.778], [-2.883, 1.422, 20.531], [-7.687, 4.25, 20.778], [-6.086, 1.422, 20.536], [-10.893, 4.253, 20.783], [-9.289, 1.422, 20.532], [-14.105, 4.254, 20.787], [-12.498, 1.423, 20.522], [-2.884, 3.074, 22.371], [-1.275, 0.686, 22.294], [-6.086, 3.079, 22.37], [-4.484, 0.676, 22.299], [-9.288, 3.075, 22.371], [-7.688, 0.675, 22.3], [-12.498, 3.07, 22.372], [-10.896, 0.684, 22.295], [-15.712, 3.069, 22.372], [-14.105, 0.69, 22.29], [-1.275, 2.341, 24.17], [-15.709, 5.176, 23.867], [-4.483, 2.339, 24.17], [-2.878, 5.174, 23.87], [-7.69, 2.339, 24.17], [-6.086, 5.173, 23.872], [-10.897, 2.341, 24.17], [-9.294, 5.174, 23.87], [-14.105, 2.342, 24.169], [-12.502, 5.176, 23.867], [-2.878, 3.528, 25.748], [-1.273, 0.235, 25.657], [-6.086, 3.527, 25.747], [-4.481, 0.235, 25.66], [-9.293, 3.528, 25.748], [-7.69, 0.235, 25.66], [-12.501, 3.531, 25.749], [-10.898, 0.236, 25.657], [-15.709, 3.531, 25.749], [-14.105, 0.236, 25.656], [-1.275, 4.261, 27.54], [-15.709, 1.426, 27.237], [-4.483, 4.259, 27.538], [-2.879, 1.424, 27.236], [-7.689, 4.259, 27.538], [-6.086, 1.424, 27.236], [-10.897, 4.261, 27.54], [-9.292, 1.424, 27.236], [-14.105, 4.262, 27.54], [-12.5, 1.426, 27.237], [-2.878, 3.081, 29.111], [-1.278, 0.695, 29.033], [-6.086, 3.084, 29.108], [-4.485, 0.686, 29.033], [-9.293, 3.081, 29.111], [-7.686, 0.686, 29.033], [-12.501, 3.078, 29.115], [-10.892, 0.695, 29.034], [-15.709, 3.077, 29.115], [-14.105, 0.7, 29.033], [-1.276, 2.341, 30.88], [-15.711, 5.185, 30.616], [-4.483, 2.334, 30.873], [-2.882, 5.183, 30.622], [-7.688, 2.334, 30.873], [-6.086, 5.181, 30.626], [-10.895, 2.341, 30.88], [-9.289, 5.183, 30.622], [-14.105, 2.345, 30.886], [-12.5, 5.184, 30.617]]}}], "notes_on_the_results": {"notes": ["at hole barriers under 0.05 eV the Fermi level is inside r²SCAN's own valence band, whose holes may hold the barrier up", "the search could add or remove atoms at the chemical potentials given, as if from a reservoir, and the interface energy includes what that gained; had the two crystals been their only source, with pure elements left over, the same cells would give 1.19 J/m², or less if those elements reacted in turn", "the calculated gap is 0.2 to 0.4 eV narrower than the measured one"]}, "run_times": ["structure search with the learned potential PET-MAD, 3 runs (230 to 282 atoms): 1,227 to 1,323 s each on 16 vCPUs (AMD EPYC).", "r²SCAN relaxation in our DFT code, 3 runs (230 to 282 atoms): 369 to 699 s each on 60 vCPUs (AMD EPYC, Intel Xeon).", "r²SCAN single point in our DFT code (282 atoms): 753 s on 60 vCPUs (AMD EPYC).", "r²SCAN single point in our DFT code, 2 runs (230 to 282 atoms): 253 to 728 s each on 60 vCPUs (AMD EPYC)."]}